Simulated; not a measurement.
{"formula": "PbTh(PO4)2", "space_group": "P-1", "property": "electric field gradients and quadrupole couplings", "method": {"name": "r²SCAN", "program": "dft", "known_error": "In our tests on 74 crystals, 83 quadrupole couplings of various elements lay typically 10% from the measured ones, and within 25% four times in five, though small ones can be far off."}, "notes": ["The gradients are for atoms at rest. Vzz is the tensor's principal value of largest size. A coupling is the size of eQVzz/h, for the isotope's tabulated quadrupole moment Q (Stone, IAEA, INDC(NDS)-0833, 2021). A site's number counts its element's sites in the structure's order.", "Spin–orbit coupling is left out, which can move the gradients at and beside Pb and Th. In our tests it moved some heavy elements' by next to nothing, and Bi's in Bi₂Se₃ by over half.", "We haven't compared a gradient at Pb and Th with measurement, so the known error doesn't cover it.", "The remaining notes are on the crystal's structure and ground state.", "The gap in r²SCAN is typically 20 to 30% too narrow, by our tests.", "With spin–orbit coupling a gap in r²SCAN is usually too narrow, so it needn't be nearer the real one than the gap without."], "caution": "Some of these results are doubtful; see the notes after them.", "structure": {"cell": {"a": 6.528, "b": 6.783, "c": 7.109, "alpha": 88.03, "beta": 89.78, "gamma": 77.41}, "sites": [["Pb", "2i", 0.082, 0.2094, 0.159], ["Th", "2i", 0.3803, 0.2709, 0.673], ["P", "2i", 0.1174, 0.6936, 0.3451], ["P", "2i", 0.4052, 0.7969, 0.8253], ["O", "2i", 0.009, 0.3849, 0.8082], ["O", "2i", 0.0543, 0.2233, 0.5113], ["O", "2i", 0.2207, 0.9786, 0.8545], ["O", "2i", 0.2386, 0.8506, 0.2704], ["O", "2i", 0.2965, 0.5253, 0.4252], ["O", "2i", 0.3211, 0.6076, 0.7936], ["O", "2i", 0.441, 0.2392, 0.0079], ["O", "2i", 0.4824, 0.133, 0.351]], "relaxed_in": "r²SCAN", "starting_structure": "a guess, made by putting other elements into another crystal's structure, and relaxing or resizing it with learned potentials"}, "values": {"sites": {"Pb": {"Vzz_1e21_V_per_m2": 7.65, "asymmetry": 0.64}, "Th": {"Vzz_1e21_V_per_m2": 26.9, "asymmetry": 0.95, "isotope": "229Th", "quadrupole_coupling_size_MHz": 2022, "highest_NQR_line_MHz": 540}, "P1": {"Vzz_1e21_V_per_m2": -1.52, "asymmetry": 0.29}, "P2": {"Vzz_1e21_V_per_m2": 1.35, "asymmetry": 0.42}, "O1": {"Vzz_1e21_V_per_m2": 7.26, "asymmetry": 0.03, "Vzz_axis": "towards a neighbouring P", "isotope": "17O", "quadrupole_coupling_size_MHz": 4.5, "highest_NQR_line_MHz": 1.35}, "O2": {"Vzz_1e21_V_per_m2": 7.91, "asymmetry": 0.35, "Vzz_axis": "towards a neighbouring P", "isotope": "17O", "quadrupole_coupling_size_MHz": 4.89, "highest_NQR_line_MHz": 1.43}, "O3": {"Vzz_1e21_V_per_m2": 7.36, "asymmetry": 0.61, "Vzz_axis": "towards a neighbouring P", "isotope": "17O", "quadrupole_coupling_size_MHz": 4.55, "highest_NQR_line_MHz": 1.28}, "O4": {"Vzz_1e21_V_per_m2": 7.79, "asymmetry": 0.31, "Vzz_axis": "towards a neighbouring P", "isotope": "17O", "quadrupole_coupling_size_MHz": 4.82, "highest_NQR_line_MHz": 1.42}, "O5": {"Vzz_1e21_V_per_m2": 8.26, "asymmetry": 0.34, "Vzz_axis": "towards a neighbouring P", "isotope": "17O", "quadrupole_coupling_size_MHz": 5.11, "highest_NQR_line_MHz": 1.5}, "O6": {"Vzz_1e21_V_per_m2": 8.78, "asymmetry": 0.44, "Vzz_axis": "towards a neighbouring P", "isotope": "17O", "quadrupole_coupling_size_MHz": 5.44, "highest_NQR_line_MHz": 1.57}, "O7": {"Vzz_1e21_V_per_m2": 8.92, "asymmetry": 0.36, "Vzz_axis": "towards a neighbouring P", "isotope": "17O", "quadrupole_coupling_size_MHz": 5.52, "highest_NQR_line_MHz": 1.62}, "O8": {"Vzz_1e21_V_per_m2": 7.88, "asymmetry": 0.32, "Vzz_axis": "towards a neighbouring P", "isotope": "17O", "quadrupole_coupling_size_MHz": 4.88, "highest_NQR_line_MHz": 1.44}}}, "ground_state": {"method": "r²SCAN", "program": "dft", "energy_above_hull_meV_per_atom": 0, "magnetic_order": "none"}, "notes_on_the_results": {"notes": ["By Löwdin's projections, O5's p orbital along the axis of Vzz holds 1.54 electrons, and the two across it 1.75 each on average; O6's p orbital along the axis of Vzz holds 1.54 electrons, and the two across it 1.76 each on average; O7's p orbital along the axis of Vzz holds 1.54 electrons, and the two across it 1.76 each on average. These counts move charge from anions to cations, so they compare only between sites with like neighbours, and to about 0.03 electron. In our tests such counts followed large changes of a gradient, but not always those of about 10%.", "Where the asymmetry is near 1, Vzz's sign and axis say little."]}, "run_times": {"this_property": ["r²SCAN single point with electric field gradients (24 atoms, 144 k-points): 18 s on 16 vCPUs (Intel Xeon).", "r²SCAN single point (24 atoms, 144 k-points): 56 s on 16 vCPUs (Intel Xeon).", "Together these used 20 vCPU-minutes."]}}